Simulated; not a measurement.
{"formula": "Pd2Pt2SeS3", "space_group": "P-4m2", "property": "plasma frequency and Fermi velocity", "method": {"name": "r²SCAN", "program": "The DFT code and BoltzTraP2 26.3.1", "known_error": "In our tests on 28 metals, its plasma frequencies missed the measured ones by 13% in the median and were mostly too high, most of all in the magnets Fe and FeSn, at 1.7 and 2.6 times the measured."}, "notes": ["BoltzTraP2 interpolated the bands from 840 irreducible k-points. The sums over the Fermi surface are at 300 K, without spin–orbit coupling. The plasma frequency is Drude's, unscreened. All electrons are taken to have one mean free path λ, which isn't calculated. Correlations that make electrons heavier are left out."], "caution": "Some of these results are doubtful; see the notes after them.", "values": {"plasma_frequency_eV": 0.37, "rms_fermi_velocity_1e5_m_per_s": 1.42, "resistivity_times_mean_free_path_1e-16_ohm_m2": 563, "lowest_plasma_frequency_eV": 0.28, "highest_plasma_frequency_eV": 0.41, "resistivity_times_mean_free_path_along_best_axis_1e-16_ohm_m2": 483, "resistivity_times_mean_free_path_along_worst_axis_1e-16_ohm_m2": 840}, "structure": {"cell": {"a": 3.531, "c": 12.473}, "sites": [["Pd", "2g", 0, 0.5, 0.1338], ["Pt", "2g", 0, 0.5, 0.6215], ["Se", "1a", 0, 0, 0], ["S", "1d", 0, 0, 0.5], ["S", "2e", 0, 0, 0.2573]], "relaxed_in": "r²SCAN", "starting_structure": "a calculated one, made by putting other elements into a structure from the Materials Project or the Crystallography Open Database and relaxing it with the learned potential PET-OMat"}, "ground_state": {"method": "r²SCAN", "program": "dft", "energy_above_hull_meV_per_atom": 20, "magnetic_order": "none"}, "notes_on_the_results": {"notes": ["The plasma frequency is 0.41 eV in the ab plane and 0.28 along c, with a root mean square of 0.37. On their own k-mesh, these sums have 0.051 states per eV and atom at the Fermi level.", "The resistivity times λ is 483 × 10⁻¹⁶ Ω m² in the ab plane and 840 along c, with a harmonic mean of 563.", "In this method it has few carriers, whose number rests on a slight overlap of the bands, so these figures are only rough.", "The remaining notes are on the crystal's structure and ground state.", "The ground state's bands, in r²SCAN, touch or overlap only slightly, and that functional can close a real gap.", "Spin–orbit coupling takes the ground state's density of states at the Fermi level from 0.07 to 0.04 per eV per atom."]}, "run_times": {"this_property": ["r²SCAN single point with band energies, 2 runs (8 atoms, 288 k-points): 23 s (bands at 63 k-points) and 33 s (bands at 140 k-points) on 4 vCPUs (AMD EPYC).", "r²SCAN single point with band energies, 5 runs (8 atoms, 288 k-points): from 18 s (bands at 315 k-points) to 27 s (bands at 840 k-points) on 16 vCPUs (AMD EPYC), summing to 1.8 min.", "BoltzTraP2, band interpolation and Boltzmann transport, 4 runs (8 atoms, 5 bands): from 3 s (140 irreducible k-points) to 7 s (840 irreducible k-points) on 4 vCPUs (AMD EPYC), summing to 18 s.", "Together these used 34 vCPU-minutes."]}}